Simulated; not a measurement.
{"formula": "CaMg3Al8", "space_group": "P3m1", "property": "relaxed structure and formation energy", "method": {"name": "r²SCAN", "program": "dft", "known_error": "On alloys and other crystals with few anions or none in our tests, it missed measured formation enthalpies by 0.05 eV per atom and volumes by 1.5% on average. Its competing phases and elements may have used one too. Put on one zero, their energies agreed within 0.13 meV per atom in nine of ten, but about one magnetic run in fifty ended in another state."}, "notes": ["A learned potential took the relaxation's first steps, and DFT finished it. No distortion of lower symmetry was looked for, except any that an order of spins or orbitals brings, so the crystal may be unstable against one.", "The hull is built from a list of measured and predicted phases of these elements, in the same method. Most of those were relaxed by a learned potential and then loosely by DFT, which in a few left the potential's cell as it was.", "The states at the Fermi level are averaged over about 0.1 eV.", "A label such as Mg1 counts that element's sites, in the structure's order.", "The formation energy is relative to fcc Ca, hcp Mg and fcc Al.", "Our list of phases has no other structure of this formula, so none was compared."], "values": {"formation_energy_eV_per_atom": -0.093, "energy_above_hull_meV_per_atom": 7, "cohesive_energy_eV_per_atom": 3.09, "band_gap_eV": 0.0, "states_at_fermi_level_per_eV_per_atom": 0.38, "unenhanced_sommerfeld_coefficient_mJ_per_K2_per_mol_of_atoms": 0.89, "density_g_per_cm3": 2.38, "volume_Å3_per_atom": 19.08, "magnetic_order": "none", "dimensions_of_bonding": 3, "is_polar": true, "nearest_neighbours_Å": {"Al–Al": 2.67, "Mg–Al": 3.11, "Ca–Al": 3.2}, "neighbours": {"Ca": "12 Al (3 at 3.20, 3 at 3.21 and 6 at 3.22 Å) and 4 Mg (1 at 3.33 and 3 at 3.38 Å)", "Mg1": "12 Al (3 at 3.11, 6 at 3.19 and 3 at 3.21 Å), 1 Ca at 3.33 Å and 3 Mg at 3.34 Å", "Mg2": "12 Al (3 at 3.13, 6 at 3.17 and 3 at 3.20 Å) and 4 Mg (1 at 3.20 and 3 at 3.34 Å)", "Mg3": "12 Al (6 at 3.17, 3 at 3.23 and 3 at 3.29 Å), 1 Mg at 3.20 Å and 3 Ca at 3.38 Å", "Al1": "6 Al (3 at 2.68 and 3 at 2.72 Å) and 6 Mg (3 at 3.20 and 3 at 3.21 Å) [icosahedron]", "Al2": "6 Al at 2.77 Å, 3 Ca at 3.21 Å and 3 Mg at 3.23 Å [icosahedron]", "Al3": "6 Al at 2.68 to 2.80 Å, 4 Mg (1 at 3.13, 2 at 3.19 and 1 at 3.29 Å) and 2 Ca at 3.22 Å [icosahedron]", "Al4": "6 Al at 2.67 to 2.80 Å, 5 Mg (1 at 3.11 and 4 at 3.17 Å) and 1 Ca at 3.20 Å [icosahedron]"}, "lowest_mixture_of_other_formulas": [{"formula": "MgAl2", "space_group": "P6_3/mmc", "share_of_atoms": 0.75, "formation_energy_eV_per_atom": -0.012, "structure_is_from": "the Materials Project"}, {"formula": "CaAl2", "space_group": "Fd-3m", "share_of_atoms": 0.25, "formation_energy_eV_per_atom": -0.363, "structure_is_from": "the Materials Project"}], "energy_above_that_mixture_meV_per_atom": 7}, "structure": {"cell": {"a": 5.473, "c": 8.827}, "sites": [["Ca", "1a", 0, 0, 0], ["Mg", "1a", 0, 0, 0.3771], ["Mg", "1b", "1/3", "2/3", 0.5009], ["Mg", "1b", "1/3", "2/3", 0.863], ["Al", "1c", "2/3", "1/3", 0.4404], ["Al", "1c", "2/3", "1/3", 0.9368], ["Al", "3d", 0.4963, 0.5037, 0.1923], ["Al", "3d", 0.8374, 0.1626, 0.6826]], "relaxed_in": "r²SCAN", "before_relaxation": {"source": "a calculated one from the Alexandria database", "space_group": "P3m1", "cell": {"a": 5.512, "c": 8.876}, "sites": [["Ca", "1a", 0, 0, 0], ["Mg", "1a", 0, 0, 0.3739], ["Mg", "1b", "1/3", "2/3", 0.497], ["Mg", "1b", "1/3", "2/3", 0.8654], ["Al", "1c", "2/3", "1/3", 0.4369], ["Al", "1c", "2/3", "1/3", 0.9361], ["Al", "3d", 0.4962, 0.5038, 0.1887], ["Al", "3d", 0.8371, 0.1629, 0.6816]]}}, "notes_on_the_results": {"notes": ["The relaxed crystal is itself among the listed phases, one from Alexandria.", "No moments survive from a start with parallel spins."]}, "run_times": {"relaxation_and_ground_state": ["The learned potential PET-MAD, first guess at the structure, which DFT may not use (12 atoms): 11 s on 4 vCPUs (Intel Xeon).", "r²SCAN single point, 4 runs (12 atoms): from 13 s (196 k-points, light settings) to 22 s (196 k-points, spin-polarised, light settings) on 4 vCPUs (AMD EPYC), summing to 69 s.", "r²SCAN relaxation (12 atoms, 240 k-points, 5 steps): 10 s on 16 vCPUs (AMD EPYC).", "r²SCAN single point with band energies (12 atoms, 243 k-points, bands at 139 k-points): 12 s on 16 vCPUs (AMD EPYC).", "Together these used 11 vCPU-minutes."]}}